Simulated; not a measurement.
{"formula": "UB2O6", "space_group": "C2/c", "property": "phonon spectrum", "method": {"name": "harmonic phonons by finite displacements in r²SCAN+rVV10", "program": "The DFT code for the forces and phonopy 4.13 for the interpolation, with our own scripts for the force constants and sums", "known_error": "In our tests of r²SCAN on insulators without moments, the highest optical frequency at Γ, without any longitudinal shift, was typically 1.3% from the measured one (91 crystals) and the entropy at 298 K 1.2% (62), with nine in ten within about 6 and 4%, but one soft polar mode was 30% too low."}, "notes": ["The force constants are from frozen waves at 6 distinct wavevectors, on a superlattice that is at least 8 Å across.", "The LO–TO splitting is from Born charges and ε∞ found by perturbation theory with r²SCAN.", "The optical frequencies at Γ are without the shift of the longitudinal modes.", "The sums over the modes are given whether or not the crystal survives to each temperature, and leave out anharmonicity and thermal expansion.", "An instability between the calculated wavevectors could be missed, as could a weak one to a uniform strain.", "The Debye temperature is that of a Debye spectrum with the same mean frequency, and can lie far from the usual one, which rests on the sound waves.", "The dispersion's lines are in the reciprocal axes of the conventional cell, and run from Γ up to the wave that doubles the primitive cell. A point with * is interpolated, which is least sure for the lowest branches, and can make a real mode imaginary. At ζ = 0 the longitudinal modes have their shift for that direction. On a superlattice under 10 Å across, a low mode with * can be off by half or more, as one was in our test of HfVGe.", "Wavevectors q are in the reciprocal axes of the conventional cell.", "The vibrations are calculated without spin–orbit coupling, which can shift them with such heavy atoms.", "The remaining notes are on the crystal's structure and ground state.", "Where empty 5f levels set the gap, that in r²SCAN+rVV10 can be far narrower than a hybrid functional's, and we haven't tested it against measurement.", "With spin–orbit coupling a gap in r²SCAN+rVV10 is usually too narrow, so it needn't be nearer the real one than the gap without."], "caution": "Some of these results are doubtful; see the notes after them.", "structure": {"cell": {"a": 12.511, "b": 4.169, "c": 10.215, "beta": 122.77}, "sites": [["U", "4e", 0, 0.2255, 0.25], ["B", "8f", 0.1998, 0.3682, 0.7511], ["O", "8f", 0.0913, 0.2307, 0.4565], ["O", "8f", 0.1046, 0.2586, 0.7608], ["O", "8f", 0.1994, 0.3021, 0.233]], "relaxed_in": "r²SCAN+rVV10", "starting_structure": "a measured one from the Crystallography Open Database"}, "values": {"has_imaginary_modes": false, "highest_frequency_cm-1": 1574, "optical_frequencies_at_gamma_cm-1": [24, 25, 68, 76, 115, 127, 137, 184, 184, 185, 188, 193, 200, 200, 212, 226, 227, 243, 244, 245, 247, 255, 270, 399, 400, 425, 425, 581, 583, 642, 647, 690, 690, 722, 723, 770, 777, 865, 891, 930, 964, 1100, 1101, 1247, 1248, 1271, 1272, 1399, 1402, 1466, 1480], "highest_longitudinal_frequency_at_gamma_cm-1": 1574, "frequencies_at_zone_boundary_cm-1": {"q = (0, 0, 1/2)": [18, 18, 21, 21, 52, 52, 92, 92, 136, 136, 180, 180, 186, 186, 198, 198, 207, 207, 235, 235, 238, 238, 244, 244, 264, 264, 399, 399, 425, 425, 580, 580, 674, 674, 690, 690, 724, 724, 775, 775, 876, 876, 986, 986, 1101, 1101, 1248, 1248, 1272, 1272, 1401, 1401, 1473, 1473], "q = (1, 0, 1/2)": [38, 38, 81, 81, 83, 83, 117, 117, 158, 158, 164, 164, 189, 189, 202, 202, 213, 213, 233, 233, 245, 245, 258, 258, 294, 294, 371, 371, 422, 422, 581, 581, 646, 646, 679, 679, 734, 734, 762, 762, 864, 864, 947, 947, 1110, 1110, 1247, 1247, 1276, 1276, 1453, 1453, 1540, 1540], "q = (1, 0, 0)": [46, 56, 78, 79, 82, 85, 117, 120, 141, 160, 166, 180, 184, 185, 200, 204, 212, 223, 228, 228, 240, 244, 255, 258, 291, 294, 370, 371, 422, 422, 576, 583, 654, 667, 679, 679, 734, 734, 761, 762, 864, 865, 947, 953, 1110, 1110, 1247, 1247, 1276, 1276, 1456, 1457, 1515, 1539], "q = (1/2, 1/2, 1/2)": [63, 78, 84, 88, 96, 96, 118, 120, 127, 139, 143, 163, 180, 188, 201, 207, 239, 240, 255, 262, 265, 268, 285, 291, 317, 318, 480, 483, 497, 499, 562, 563, 572, 574, 618, 622, 630, 631, 856, 857, 929, 937, 947, 948, 960, 962, 1314, 1315, 1322, 1328, 1443, 1447, 1458, 1465], "q = (1/2, 1/2, 0)": [67, 69, 83, 89, 96, 98, 120, 121, 137, 139, 145, 149, 171, 186, 211, 222, 231, 234, 257, 261, 263, 268, 286, 292, 316, 320, 481, 483, 495, 501, 561, 563, 573, 575, 618, 620, 625, 636, 855, 858, 932, 933, 948, 949, 960, 962, 1314, 1314, 1325, 1327, 1444, 1446, 1461, 1462]}, "dispersion_cm-1": {"(ζ, 0, 0)": {"ζ = 0": [0, 0, 0, 24, 25, 68, 76, 115, 127, 140, 184, 184, 185, 188, 193, 200, 200, 212, 226, 227, 243, 245, 247, 255, 270, 292, 399, 400, 425, 425, 581, 583, 647, 657, 690, 690, 723, 724, 770, 777, 865, 891, 944, 964, 1101, 1101, 1247, 1248, 1272, 1272, 1402, 1466, 1480, 1536], "ζ = 1/2*": [30, 53, 58, 58, 78, 85, 87, 97, 142, 157, 173, 176, 184, 188, 198, 201, 211, 217, 224, 238, 242, 243, 248, 251, 280, 291, 386, 387, 423, 424, 578, 583, 655, 657, 684, 684, 730, 730, 766, 769, 864, 876, 946, 961, 1105, 1106, 1247, 1247, 1274, 1274, 1435, 1461, 1490, 1538], "ζ = 1": [46, 56, 78, 79, 82, 85, 117, 120, 141, 160, 166, 180, 184, 185, 200, 204, 212, 223, 228, 228, 240, 244, 255, 258, 291, 294, 370, 371, 422, 422, 576, 583, 654, 667, 679, 679, 734, 734, 761, 762, 864, 865, 947, 953, 1110, 1110, 1247, 1247, 1276, 1276, 1456, 1457, 1515, 1539]}, "(0, ζ, 0)": {"ζ = 0": [0, 0, 0, 24, 25, 68, 76, 115, 127, 137, 184, 184, 188, 193, 200, 200, 212, 222, 226, 227, 243, 244, 247, 255, 270, 276, 400, 425, 425, 427, 581, 583, 642, 647, 690, 718, 722, 723, 770, 782, 865, 891, 930, 964, 1100, 1101, 1247, 1271, 1272, 1343, 1399, 1402, 1466, 1491], "ζ = 1/2*": [62, 72, 87, 92, 97, 99, 111, 121, 127, 132, 153, 168, 169, 180, 204, 229, 229, 233, 252, 261, 262, 268, 282, 288, 325, 331, 465, 467, 505, 513, 561, 562, 574, 575, 618, 622, 624, 636, 855, 859, 928, 934, 945, 950, 962, 964, 1314, 1315, 1320, 1331, 1442, 1443, 1462, 1466], "ζ = 1": [46, 56, 78, 79, 82, 85, 117, 120, 141, 160, 166, 180, 184, 185, 200, 204, 212, 223, 228, 228, 240, 244, 255, 258, 291, 294, 370, 371, 422, 422, 576, 583, 654, 667, 679, 679, 734, 734, 761, 762, 864, 865, 947, 953, 1110, 1110, 1247, 1247, 1276, 1276, 1456, 1457, 1515, 1539]}, "(0, 0, ζ)": {"ζ = 0": [0, 0, 0, 24, 25, 68, 76, 115, 127, 141, 184, 184, 185, 188, 193, 200, 200, 212, 226, 227, 243, 244, 245, 247, 255, 270, 399, 400, 425, 425, 581, 583, 647, 690, 690, 694, 723, 731, 770, 777, 865, 891, 964, 1003, 1101, 1101, 1247, 1248, 1271, 1272, 1399, 1402, 1466, 1480], "ζ = 1/4*": [10, 11, 22, 25, 30, 64, 80, 106, 132, 140, 181, 183, 186, 187, 197, 199, 204, 209, 229, 231, 239, 244, 244, 246, 258, 268, 399, 399, 425, 425, 579, 582, 656, 688, 690, 691, 723, 728, 772, 777, 868, 886, 972, 998, 1101, 1101, 1247, 1248, 1271, 1272, 1399, 1402, 1468, 1478], "ζ = 1/2": [18, 18, 21, 21, 52, 52, 92, 92, 136, 136, 180, 180, 186, 186, 198, 198, 207, 207, 235, 235, 238, 238, 244, 244, 264, 264, 399, 399, 425, 425, 580, 580, 674, 674, 690, 690, 724, 724, 775, 775, 876, 876, 986, 986, 1101, 1101, 1248, 1248, 1272, 1272, 1401, 1401, 1473, 1473]}}, "density_of_states": {"bin_width_cm-1": 100, "percent_of_modes": [11, 16, 20, 3, 5, 5, 9, 2, 5, 6, 2, 0, 4, 4, 7, 1]}, "mean_frequency_cm-1": 553, "mean_frequency_by_element_cm-1": {"U": 146, "B": 910, "O": 502}, "debye_temperature_of_the_mean_frequency_K": 1062, "widest_gap_cm-1": 137, "branch_groups": [{"branches": 26, "range_cm-1": [0, 345], "kinetic_energy_percent": {"O": 71, "U": 22}}, {"branches": 4, "range_cm-1": [370, 520], "kinetic_energy_percent": {"O": 86, "B": 13}}, {"branches": 8, "range_cm-1": [551, 734], "kinetic_energy_percent": {"O": 55, "B": 45}}, {"branches": 8, "range_cm-1": [761, 1110], "kinetic_energy_percent": {"O": 90}}, {"branches": 4, "range_cm-1": [1247, 1343], "kinetic_energy_percent": {"B": 64, "O": 36}}, {"branches": 4, "range_cm-1": [1399, 1574], "kinetic_energy_percent": {"B": 72, "O": 28}}], "zero_point_energy_meV_per_atom": 102.9, "vibrational_free_energy_meV_per_atom": {"50 K": 103, "100 K": 101, "200 K": 92, "298 K": 77, "600 K": 1, "1000 K": -149}, "vibrational_entropy_J_per_K_mol_atoms": {"50 K": 1.7, "100 K": 5.2, "200 K": 12.0, "298 K": 17.5, "600 K": 30.2, "1000 K": 41.4}, "isochoric_heat_capacity_J_per_K_mol_atoms": {"50 K": 3.2, "100 K": 7.3, "200 K": 12.2, "298 K": 15.4, "600 K": 20.6, "1000 K": 23.1}, "isochoric_specific_heat_at_298_K_J_per_g_K": 0.389, "mean_on_site_force_constant_N_per_m": {"U": 755, "B": 667, "O": 373}, "rms_displacement_along_one_axis_at_298_K_Å": {"U": 0.079, "B": 0.096, "O": 0.117}, "rms_displacement_along_one_axis_at_0_K_Å": {"U": 0.029, "B": 0.056, "O": 0.063}, "rms_displacement_by_axis_at_298_K_Å": {"U": {"a": 0.065, "b": 0.064, "c": 0.092}, "B": {"a": 0.066, "b": 0.067, "c": 0.122}, "O": {"a": 0.101, "b": 0.099, "c": 0.134}}}, "ground_state": {"method": "r²SCAN+rVV10", "program": "dft", "energy_above_hull_meV_per_atom": 0, "magnetic_order": "none"}, "notes_on_the_results": {"notes": ["The zone's boundary is listed only where a wave doubles the cell. The softest mode there has 68% of its kinetic energy on U and 26% on O, and moves the atoms mostly along b.", "The displacements are rough, since they rest on long waves that slide layers, chains or molecules past one another."]}, "run_times": {"this_property": ["r²SCAN+rVV10 single point, 125 runs: from 10 s (18 atoms, 120 k-points) to 30 s (36 atoms, 60 k-points) on 16 vCPUs (AMD EPYC), summing to 45 min.", "r²SCAN DFPT permittivity and Born charges with their ground state (18 atoms, 81 k-points, 160-point k-mesh for the field's response in a reduced basis, 504-point k-mesh for the sum of the electric susceptibility): 2.9 min on 16 vCPUs (AMD EPYC).", "phonopy, phonon spectrum and thermal properties from given force constants (18 atoms): 9 s on 4 vCPUs (AMD EPYC).", "phonopy, phonon density of states from given force constants (18 atoms): 4 s on 4 vCPUs (AMD EPYC).", "phonopy, phonon dispersion from given force constants (18 atoms): 2 s on 4 vCPUs (AMD EPYC).", "Together these used 13 vCPU-hours."]}}